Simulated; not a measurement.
{"formula": "K3Tm(PO4)2", "space_group": "P2_1/m", "property": "infrared spectrum", "method": {"name": "r²SCAN, from the harmonic vibrations at Γ and the Born charges", "program": "our DFT code", "known_error": "In our tests of r²SCAN on 200 measured infrared and Raman lines of 41 crystals, half of the frequencies were within 1.6% and nine in ten within 7%, soft ones worst, but no intensity was compared with a measurement; none of those tests used our PAW files with 4f in the core."}, "notes": ["By symmetry, the optical modes are 26Ag + 16Bg, seen in Raman spectra alone; and 15Au + 24Bu, seen in infrared spectra alone.", "Only a few kinds of bond are examined in naming a mode's motion, so it may also stretch others.", "The lines are at their harmonic, transverse frequencies. Stability away from Γ wasn't calculated. Intensities are areas, averaged over directions and for a mole of the formula as it's written. A relative one has the largest as 100, and is null where symmetry forbids the line. Brackets give the direction of the field that is absorbed. Only the main shares of the kinetic energy are given.", "The remaining notes are on the crystal's structure and ground state.", "Tm is calculated as trivalent, with its 4f electrons held in the core, so their moment and levels are left out. Its PAW file is pslibrary's, regenerated with an added f projector that was set by agreement with VASP.", "Tm's empty 4f level may really lie below the conduction band, and narrow the gap.", "The gap in r²SCAN is usually too narrow, unless a real 4f level lies inside it."], "values": {"infrared_active_lines": 39, "strongest_line_cm-1": 1012, "its_intensity_km_per_mol": 1853, "total_intensity_km_per_mol": 8070, "highest_polar_longitudinal_frequency_cm-1": 1136, "lines": [{"frequency_cm-1": 77, "symmetry": "Ag", "relative_intensity": null, "raman_active": true, "kinetic_energy": "Tm 46%, O 30%, K 19%"}, {"frequency_cm-1": 80, "symmetry": "Au (∥ b)", "relative_intensity": 1, "raman_active": false, "kinetic_energy": "O 59%, K 17%"}, {"frequency_cm-1": 90, "symmetry": "Bg", "relative_intensity": null, "raman_active": true, "kinetic_energy": "Tm 61%, K 23%"}, {"frequency_cm-1": 95, "symmetry": "Bg", "relative_intensity": null, "raman_active": true, "kinetic_energy": "K 76%, Tm 17%"}, {"frequency_cm-1": 98, "symmetry": "Bu (⊥ b)", "relative_intensity": 0, "raman_active": false, "kinetic_energy": "K 58%, O 29%"}, {"frequency_cm-1": 99, "symmetry": "Au (∥ b)", "relative_intensity": 3, "raman_active": false, "kinetic_energy": "K 76%, O 15%"}, {"frequency_cm-1": 103, "symmetry": "Ag", "relative_intensity": null, "raman_active": true, "kinetic_energy": "Tm 45%, K 27%, O 26%"}, {"frequency_cm-1": 104, "symmetry": "Bg", "relative_intensity": null, "raman_active": true, "kinetic_energy": "O 70%, K 25%", "motion": "turns PO₄ groups"}, {"frequency_cm-1": 109, "symmetry": "Bu (⊥ b)", "relative_intensity": 1, "raman_active": false, "kinetic_energy": "K 44%, Tm 42%"}, {"frequency_cm-1": 114, "symmetry": "Ag", "relative_intensity": null, "raman_active": true, "kinetic_energy": "K 88%"}, {"frequency_cm-1": 116, "symmetry": "Au (∥ b)", "relative_intensity": 2, "raman_active": false, "kinetic_energy": "O 66%, K 33%", "motion": "turns PO₄ groups"}, {"frequency_cm-1": 120, "symmetry": "Ag", "relative_intensity": null, "raman_active": true, "kinetic_energy": "Tm 43%, O 28%, K 17%"}, {"frequency_cm-1": 125, "symmetry": "Au (∥ b)", "relative_intensity": 0, "raman_active": false, "kinetic_energy": "K 50%, O 49%"}, {"frequency_cm-1": 128, "symmetry": "Ag", "relative_intensity": null, "raman_active": true, "kinetic_energy": "K 76%"}, {"frequency_cm-1": 129, "symmetry": "Bg", "relative_intensity": null, "raman_active": true, "kinetic_energy": "K 78%, O 17%"}, {"frequency_cm-1": 131, "symmetry": "Bu (⊥ b)", "relative_intensity": 3, "raman_active": false, "kinetic_energy": "K 70%"}, {"frequency_cm-1": 141, "symmetry": "Bu (⊥ b)", "relative_intensity": 3, "raman_active": false, "kinetic_energy": "K 85%"}, {"frequency_cm-1": 143, "symmetry": "Ag", "relative_intensity": null, "raman_active": true, "kinetic_energy": "K 77%"}, {"frequency_cm-1": 153, "symmetry": "Ag", "relative_intensity": null, "raman_active": true, "kinetic_energy": "K 69%, O 28%"}, {"frequency_cm-1": 155, "symmetry": "Bu (⊥ b)", "relative_intensity": 13, "raman_active": false, "kinetic_energy": "K 49%, O 28%"}, {"frequency_cm-1": 158, "symmetry": "Bg", "relative_intensity": null, "raman_active": true, "kinetic_energy": "O 59%, K 36%"}, {"frequency_cm-1": 158, "symmetry": "Au (∥ b)", "relative_intensity": 0, "raman_active": false, "kinetic_energy": "K 62%, Tm 19%"}, {"frequency_cm-1": 164, "symmetry": "Ag", "relative_intensity": null, "raman_active": true, "kinetic_energy": "K 75%, O 16%"}, {"frequency_cm-1": 175, "symmetry": "Bg", "relative_intensity": null, "raman_active": true, "kinetic_energy": "O 67%, K 30%", "motion": "turns PO₄ groups"}, {"frequency_cm-1": 179, "symmetry": "Bu (⊥ b)", "relative_intensity": 0, "raman_active": false, "kinetic_energy": "K 72%, O 19%"}, {"frequency_cm-1": 182, "symmetry": "Ag", "relative_intensity": null, "raman_active": true, "kinetic_energy": "O 64%, K 26%"}, {"frequency_cm-1": 183, "symmetry": "Bu (⊥ b)", "relative_intensity": 5, "raman_active": false, "kinetic_energy": "K 64%, O 29%"}, {"frequency_cm-1": 190, "symmetry": "Au (∥ b)", "relative_intensity": 8, "raman_active": false, "kinetic_energy": "O 59%, K 30%"}, {"frequency_cm-1": 190, "symmetry": "Ag", "relative_intensity": null, "raman_active": true, "kinetic_energy": "K 56%, O 35%"}, {"frequency_cm-1": 196, "symmetry": "Bu (⊥ b)", "relative_intensity": 3, "raman_active": false, "kinetic_energy": "K 61%, Tm 17%, O 16%"}, {"frequency_cm-1": 198, "symmetry": "Au (∥ b)", "relative_intensity": 14, "raman_active": false, "kinetic_energy": "O 75%, Tm 16%", "motion": "turns PO₄ groups"}, {"frequency_cm-1": 200, "symmetry": "Bg", "relative_intensity": null, "raman_active": true, "kinetic_energy": "O 75%"}, {"frequency_cm-1": 202, "symmetry": "Ag", "relative_intensity": null, "raman_active": true, "kinetic_energy": "O 50%, K 26%, P 22%", "motion": "shifts PO₄ groups"}, {"frequency_cm-1": 203, "symmetry": "Bu (⊥ b)", "relative_intensity": 2, "raman_active": false, "kinetic_energy": "O 78%", "motion": "turns PO₄ groups"}, {"frequency_cm-1": 205, "symmetry": "Bg", "relative_intensity": null, "raman_active": true, "kinetic_energy": "O 75%, P 22%", "motion": "shifts PO₄ groups"}, {"frequency_cm-1": 218, "symmetry": "Bu (⊥ b)", "relative_intensity": 20, "raman_active": false, "kinetic_energy": "O 44%, K 24%, Tm 19%"}, {"frequency_cm-1": 220, "symmetry": "Bg", "relative_intensity": null, "raman_active": true, "kinetic_energy": "O 66%"}, {"frequency_cm-1": 226, "symmetry": "Ag", "relative_intensity": null, "raman_active": true, "kinetic_energy": "O 48%, K 28%, P 23%", "motion": "shifts PO₄ groups"}, {"frequency_cm-1": 232, "symmetry": "Ag", "relative_intensity": null, "raman_active": true, "kinetic_energy": "O 46%, Tm 22%, P 17%", "motion": "shifts PO₄ groups"}, {"frequency_cm-1": 234, "symmetry": "Bu (⊥ b)", "relative_intensity": 8, "raman_active": false, "kinetic_energy": "O 73%", "motion": "turns PO₄ groups"}, {"frequency_cm-1": 243, "symmetry": "Au (∥ b)", "relative_intensity": 0, "raman_active": false, "kinetic_energy": "O 90%", "motion": "turns PO₄ groups"}, {"frequency_cm-1": 251, "symmetry": "Bu (⊥ b)", "relative_intensity": 0, "raman_active": false, "kinetic_energy": "O 64%, P 32%", "motion": "shifts PO₄ groups"}, {"frequency_cm-1": 258, "symmetry": "Au (∥ b)", "relative_intensity": 5, "raman_active": false, "kinetic_energy": "O 91%", "motion": "turns PO₄ groups"}, {"frequency_cm-1": 263, "symmetry": "Bg", "relative_intensity": null, "raman_active": true, "kinetic_energy": "O 94%", "motion": "turns PO₄ groups"}, {"frequency_cm-1": 269, "symmetry": "Ag", "relative_intensity": null, "raman_active": true, "kinetic_energy": "O 71%, P 20%", "motion": "shifts PO₄ groups"}, {"frequency_cm-1": 390, "symmetry": "Au (∥ b)", "relative_intensity": 0, "raman_active": false, "kinetic_energy": "O 100%", "motion": "bends PO₄ groups"}, {"frequency_cm-1": 399, "symmetry": "Au (∥ b)", "relative_intensity": 0, "raman_active": false, "kinetic_energy": "O 100%", "motion": "bends PO₄ groups"}, {"frequency_cm-1": 409, "symmetry": "Bu (⊥ b)", "relative_intensity": 0, "raman_active": false, "kinetic_energy": "O 99%", "motion": "bends PO₄ groups"}, {"frequency_cm-1": 415, "symmetry": "Ag", "relative_intensity": null, "raman_active": true, "kinetic_energy": "O 99%", "motion": "bends PO₄ groups"}, {"frequency_cm-1": 415, "symmetry": "Bg", "relative_intensity": null, "raman_active": true, "kinetic_energy": "O 99%", "motion": "bends PO₄ groups"}, {"frequency_cm-1": 427, "symmetry": "Bg", "relative_intensity": null, "raman_active": true, "kinetic_energy": "O 99%", "motion": "bends PO₄ groups"}, {"frequency_cm-1": 454, "symmetry": "Ag", "relative_intensity": null, "raman_active": true, "kinetic_energy": "O 98%", "motion": "bends PO₄ groups"}, {"frequency_cm-1": 467, "symmetry": "Bu (⊥ b)", "relative_intensity": 0, "raman_active": false, "kinetic_energy": "O 96%", "motion": "bends PO₄ groups"}, {"frequency_cm-1": 534, "symmetry": "Au (∥ b)", "relative_intensity": 5, "raman_active": false, "kinetic_energy": "O 74%, P 26%", "motion": "bends PO₄ groups"}, {"frequency_cm-1": 541, "symmetry": "Bu (⊥ b)", "relative_intensity": 5, "raman_active": false, "kinetic_energy": "O 74%, P 26%", "motion": "bends PO₄ groups"}, {"frequency_cm-1": 554, "symmetry": "Ag", "relative_intensity": null, "raman_active": true, "kinetic_energy": "O 76%, P 23%", "motion": "bends PO₄ groups"}, {"frequency_cm-1": 560, "symmetry": "Bg", "relative_intensity": null, "raman_active": true, "kinetic_energy": "O 79%, P 20%", "motion": "bends PO₄ groups"}, {"frequency_cm-1": 568, "symmetry": "Bu (⊥ b)", "relative_intensity": 10, "raman_active": false, "kinetic_energy": "O 69%, P 30%", "motion": "bends PO₄ groups"}, {"frequency_cm-1": 569, "symmetry": "Ag", "relative_intensity": null, "raman_active": true, "kinetic_energy": "O 74%, P 26%", "motion": "bends PO₄ groups"}, {"frequency_cm-1": 577, "symmetry": "Ag", "relative_intensity": null, "raman_active": true, "kinetic_energy": "O 79%, P 20%", "motion": "bends PO₄ groups"}, {"frequency_cm-1": 580, "symmetry": "Au (∥ b)", "relative_intensity": 3, "raman_active": false, "kinetic_energy": "O 65%, P 34%", "motion": "bends PO₄ groups"}, {"frequency_cm-1": 585, "symmetry": "Bg", "relative_intensity": null, "raman_active": true, "kinetic_energy": "O 68%, P 31%", "motion": "bends PO₄ groups"}, {"frequency_cm-1": 587, "symmetry": "Bu (⊥ b)", "relative_intensity": 5, "raman_active": false, "kinetic_energy": "O 82%, P 17%", "motion": "bends PO₄ groups"}, {"frequency_cm-1": 601, "symmetry": "Bu (⊥ b)", "relative_intensity": 9, "raman_active": false, "kinetic_energy": "O 77%, P 23%", "motion": "bends PO₄ groups"}, {"frequency_cm-1": 611, "symmetry": "Ag", "relative_intensity": null, "raman_active": true, "kinetic_energy": "O 79%, P 20%", "motion": "bends PO₄ groups"}, {"frequency_cm-1": 934, "symmetry": "Bu (⊥ b)", "relative_intensity": 3, "raman_active": false, "kinetic_energy": "O 97%", "motion": "stretches P–O symmetrically"}, {"frequency_cm-1": 938, "symmetry": "Ag", "relative_intensity": null, "raman_active": true, "kinetic_energy": "O 98%", "motion": "stretches P–O symmetrically"}, {"frequency_cm-1": 967, "symmetry": "Bu (⊥ b)", "relative_intensity": 4, "raman_active": false, "kinetic_energy": "O 98%", "motion": "stretches P–O symmetrically"}, {"frequency_cm-1": 973, "symmetry": "Ag", "relative_intensity": null, "raman_active": true, "kinetic_energy": "O 90%", "motion": "stretches P–O"}, {"frequency_cm-1": 984, "symmetry": "Au (∥ b)", "relative_intensity": 73, "raman_active": false, "kinetic_energy": "O 60%, P 40%", "motion": "stretches P–O antisymmetrically"}, {"frequency_cm-1": 984, "symmetry": "Bg", "relative_intensity": null, "raman_active": true, "kinetic_energy": "O 59%, P 40%", "motion": "stretches P–O antisymmetrically"}, {"frequency_cm-1": 992, "symmetry": "Au (∥ b)", "relative_intensity": 44, "raman_active": false, "kinetic_energy": "O 55%, P 45%", "motion": "stretches P–O antisymmetrically"}, {"frequency_cm-1": 993, "symmetry": "Bg", "relative_intensity": null, "raman_active": true, "kinetic_energy": "O 55%, P 45%", "motion": "stretches P–O antisymmetrically"}, {"frequency_cm-1": 998, "symmetry": "Ag", "relative_intensity": null, "raman_active": true, "kinetic_energy": "O 68%, P 32%", "motion": "stretches P–O antisymmetrically"}, {"frequency_cm-1": 1012, "symmetry": "Bu (⊥ b)", "relative_intensity": 100, "raman_active": false, "kinetic_energy": "O 59%, P 41%", "motion": "stretches P–O antisymmetrically"}, {"frequency_cm-1": 1034, "symmetry": "Ag", "relative_intensity": null, "raman_active": true, "kinetic_energy": "O 57%, P 43%", "motion": "stretches P–O antisymmetrically"}, {"frequency_cm-1": 1060, "symmetry": "Bu (⊥ b)", "relative_intensity": 56, "raman_active": false, "kinetic_energy": "O 60%, P 40%", "motion": "stretches P–O antisymmetrically"}, {"frequency_cm-1": 1070, "symmetry": "Ag", "relative_intensity": null, "raman_active": true, "kinetic_energy": "O 56%, P 44%", "motion": "stretches P–O antisymmetrically"}, {"frequency_cm-1": 1071, "symmetry": "Bu (⊥ b)", "relative_intensity": 18, "raman_active": false, "kinetic_energy": "O 58%, P 42%", "motion": "stretches P–O antisymmetrically"}, {"frequency_cm-1": 1101, "symmetry": "Ag", "relative_intensity": null, "raman_active": true, "kinetic_energy": "O 56%, P 44%", "motion": "stretches P–O antisymmetrically"}, {"frequency_cm-1": 1115, "symmetry": "Bu (⊥ b)", "relative_intensity": 2, "raman_active": false, "kinetic_energy": "O 59%, P 41%", "motion": "stretches P–O antisymmetrically"}]}, "structure": {"cell": {"a": 7.355, "b": 5.594, "c": 9.275, "beta": 90.83}, "sites": [["K", "2e", 0.0033, 0.25, 0.1913], ["K", "2e", 0.2964, 0.25, 0.9199], ["K", "2e", 0.865, 0.25, 0.5869], ["Tm", "2e", 0.5073, 0.25, 0.2877], ["P", "2e", 0.3177, 0.25, 0.5725], ["P", "2e", 0.726, 0.25, 0.9083], ["O", "2e", 0.2152, 0.25, 0.4257], ["O", "2e", 0.52, 0.25, 0.535], ["O", "2e", 0.6674, 0.25, 0.0677], ["O", "2e", 0.9327, 0.25, 0.8964], ["O", "4f", 0.2685, 0.0252, 0.6613], ["O", "4f", 0.3522, 0.525, 0.168]], "relaxed_in": "r²SCAN", "starting_structure": "a calculated one from the Materials Project"}, "ground_state": {"method": "r²SCAN", "program": "our DFT code", "energy_above_hull_meV_per_atom": 0, "magnetic_order_without_4f_moments": "none"}, "notes_on_the_results": {"notes": ["The Born charges, as means over directions and each element's atoms, are 1.21 for K, 3.88 for Tm, 3.35 for P and −1.78 for O. A line's dipole needn't follow from the mean Born charges, since their principal values run from −3.27 to −1.20 for O."]}, "run_times": {"this_property": ["Our DFT code, r²SCAN DFPT Γ-point phonons, permittivity and Born charges with their ground state (28 atoms, 24 k-points): 16 min on 16 vCPUs (Intel Xeon)."]}}